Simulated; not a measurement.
{"series": "A free film of polar orthorhombic (Pca2₁) ZrO2 with (001) faces, 6 layers of cations thick, with its lattice free", "what_changes": "what cancels the polarisation's bound charge", "about": "These values are gathered from the members' own records, and the series may have further members that aren't given here. A pair of members is compared in the methods that have both. The methods disagree on it if two put it in opposite orders, each by more than any stated margin, and it's otherwise too close to tell if one is within that margin. Signs are counted likewise. A percentage is null where the mean size is within the margin. Agreement between methods doesn't show that they're right.", "quantities": [{"quantity": "the film's gap, in eV", "methods_and_checks": [{"for": ["nothing"], "about": "Single points, in VASP unless another code is named, on r²SCAN+rVV10 structures that the learned potential PET-MAD searched, at 0 K with static nuclei. One-shot HSE06 is HSE06's energy and levels on r²SCAN+rVV10's orbitals, without self-consistency. The crystals' ionisation energies in HSE06, one-shot or self-consistent, against 9 from photoemission on oxides and GaN: 7% off on average (our mark is 10%), and 3 are too large in size; the changes between them are 71% off (mark 50%), and 24 of 27 go the right way. This missed our marks. A search with twice the effort, from another seed, found a lower form, by over 0.02 J/m², in 0 of 40 bare films that keep their phase. The largest gain was 0.00 J/m², or 0% of their mean surface energy. The records give the forms so found, but a film with no such start may have missed as much. One-shot gaps are wider than self-consistent ones by 10% in TiO2, 32% in CeO2, and within 5% of them in our other compounds that had both."}, {"for": ["1 × (OH⁻ added on the polarisation's positive face and H⁺ added on its negative one)"], "about": "Single points, in VASP unless another code is named, on r²SCAN+rVV10 structures that the learned potential PET-MAD searched, at 0 K with static nuclei. One-shot HSE06 is HSE06's energy and levels on r²SCAN+rVV10's orbitals, without self-consistency. The crystals' ionisation energies in HSE06, one-shot or self-consistent, against 9 from photoemission on oxides and GaN: 7% off on average (our mark is 10%), and 3 are too large in size; the changes between them are 71% off (mark 50%), and 24 of 27 go the right way. This missed our marks. A search with twice the effort, from another seed, found a lower form, by over 0.02 J/m², in 3 of 34 films with an ending or moved ions that keep their phase. The largest gain was 0.09 J/m², or 8% of their mean surface energy. The records give the forms so found, but a film with no such start may have missed as much. With hydrogen on the faces, the levels depend on which of several nearly tied arrangements is lowest. In 33 of our first 94 watered films with several forms, those within 0.1 eV of each other differed by over 0.5 eV in the vacuum's step, and by up to 1.9 eV, or 30% of an ionisation energy. One-shot gaps are wider than self-consistent ones by 10% in TiO2, 32% in CeO2, and within 5% of them in our other compounds that had both."}], "members": [{"member": "nothing", "note": "It has left its phase, as it was cut. DFT relaxed no start in that phase.", "r²SCAN+rVV10": 4.61, "one-shot HSE06": 5.86, "HSE06": 5.74}, {"member": "1 × (OH⁻ added on the polarisation's positive face and H⁺ added on its negative one)", "r²SCAN+rVV10": 3.67, "one-shot HSE06": 4.93, "HSE06": 4.89}], "agreement": {"margin": 0.05, "all methods": {"on_each_member's_sign": {"agree": 2, "disagree": 0}, "on_each_pair's_order": {"agree": 1, "disagree": 0}}, "one-shot HSE06 against r²SCAN+rVV10": {"on_each_member's_sign": {"agree": 2, "disagree": 0}, "on_each_pair's_order": {"agree": 1, "disagree": 0}, "mean_difference": 1.25, "mean_absolute_difference_as_percent_of_the_mean_size": 30.3, "mean_absolute_difference_in_changes_between_members_as_percent_of_their_mean_size": 1.1}, "HSE06 against r²SCAN+rVV10": {"on_each_member's_sign": {"agree": 2, "disagree": 0}, "on_each_pair's_order": {"agree": 1, "disagree": 0}, "mean_difference": 1.17, "mean_absolute_difference_as_percent_of_the_mean_size": 28.4, "mean_absolute_difference_in_changes_between_members_as_percent_of_their_mean_size": 9.6}}}, {"quantity": "the mean strain of the free lattice, in per cent", "methods_and_checks": [{"for": ["nothing"], "about": "Single points, in VASP unless another code is named, on r²SCAN+rVV10 structures that the learned potential PET-MAD searched, at 0 K with static nuclei. One-shot HSE06 is HSE06's energy and levels on r²SCAN+rVV10's orbitals, without self-consistency. It hasn't been checked against measurements. A search with twice the effort, from another seed, found a lower form, by over 0.02 J/m², in 0 of 40 bare films that keep their phase. The largest gain was 0.00 J/m², or 0% of their mean surface energy. The records give the forms so found, but a film with no such start may have missed as much."}, {"for": ["1 × (OH⁻ added on the polarisation's positive face and H⁺ added on its negative one)"], "about": "Single points, in VASP unless another code is named, on r²SCAN+rVV10 structures that the learned potential PET-MAD searched, at 0 K with static nuclei. One-shot HSE06 is HSE06's energy and levels on r²SCAN+rVV10's orbitals, without self-consistency. It hasn't been checked against measurements. A search with twice the effort, from another seed, found a lower form, by over 0.02 J/m², in 3 of 34 films with an ending or moved ions that keep their phase. The largest gain was 0.09 J/m², or 8% of their mean surface energy. The records give the forms so found, but a film with no such start may have missed as much."}], "members": [{"member": "nothing", "note": "It has left its phase, as it was cut. DFT relaxed no start in that phase.", "r²SCAN+rVV10": -0.45}, {"member": "1 × (OH⁻ added on the polarisation's positive face and H⁺ added on its negative one)", "r²SCAN+rVV10": -0.24}]}, {"quantity": "the vacuum's level beside the polarisation's negative face, over that beside its positive one, in eV", "methods_and_checks": [{"for": ["nothing"], "about": "Single points, in VASP unless another code is named, on r²SCAN+rVV10 structures that the learned potential PET-MAD searched, at 0 K with static nuclei. One-shot HSE06 is HSE06's energy and levels on r²SCAN+rVV10's orbitals, without self-consistency. It hasn't been checked against measurements. A search with twice the effort, from another seed, found a lower form, by over 0.02 J/m², in 0 of 40 bare films that keep their phase. The largest gain was 0.00 J/m², or 0% of their mean surface energy. The records give the forms so found, but a film with no such start may have missed as much."}, {"for": ["1 × (OH⁻ added on the polarisation's positive face and H⁺ added on its negative one)"], "about": "Single points, in VASP unless another code is named, on r²SCAN+rVV10 structures that the learned potential PET-MAD searched, at 0 K with static nuclei. One-shot HSE06 is HSE06's energy and levels on r²SCAN+rVV10's orbitals, without self-consistency. It hasn't been checked against measurements. A search with twice the effort, from another seed, found a lower form, by over 0.02 J/m², in 3 of 34 films with an ending or moved ions that keep their phase. The largest gain was 0.09 J/m², or 8% of their mean surface energy. The records give the forms so found, but a film with no such start may have missed as much. With hydrogen on the faces, the levels depend on which of several nearly tied arrangements is lowest. In 33 of our first 94 watered films with several forms, those within 0.1 eV of each other differed by over 0.5 eV in the vacuum's step, and by up to 1.9 eV, or 30% of an ionisation energy."}], "members": [{"member": "nothing", "note": "It has left its phase, as it was cut. DFT relaxed no start in that phase.", "r²SCAN+rVV10": -0.01, "r²SCAN": -0.01, "PBEsol": -0.01, "LDA": -0.01}, {"member": "1 × (OH⁻ added on the polarisation's positive face and H⁺ added on its negative one)", "r²SCAN+rVV10": 0.0, "r²SCAN": 0.0, "PBEsol": -0.03, "LDA": -0.03}], "agreement": {"margin": 0.05, "all methods": {"on_each_member's_sign": {"agree": 0, "disagree": 0, "too_close_to_tell": 2}, "on_each_pair's_order": {"agree": 0, "disagree": 0, "too_close_to_tell": 1}}, "r²SCAN against r²SCAN+rVV10": {"on_each_member's_sign": {"agree": 0, "disagree": 0, "too_close_to_tell": 2}, "on_each_pair's_order": {"agree": 0, "disagree": 0, "too_close_to_tell": 1}, "mean_difference": 0.0, "mean_absolute_difference_as_percent_of_the_mean_size": null, "mean_absolute_difference_in_changes_between_members_as_percent_of_their_mean_size": null}, "PBEsol against r²SCAN+rVV10": {"on_each_member's_sign": {"agree": 0, "disagree": 0, "too_close_to_tell": 2}, "on_each_pair's_order": {"agree": 0, "disagree": 0, "too_close_to_tell": 1}, "mean_difference": -0.015, "mean_absolute_difference_as_percent_of_the_mean_size": null, "mean_absolute_difference_in_changes_between_members_as_percent_of_their_mean_size": null}, "LDA against r²SCAN+rVV10": {"on_each_member's_sign": {"agree": 0, "disagree": 0, "too_close_to_tell": 2}, "on_each_pair's_order": {"agree": 0, "disagree": 0, "too_close_to_tell": 1}, "mean_difference": -0.015, "mean_absolute_difference_as_percent_of_the_mean_size": null, "mean_absolute_difference_in_changes_between_members_as_percent_of_their_mean_size": null}}}]}